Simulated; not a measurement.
{"formula": "Mg3InSn2", "space_group": "Cmmm", "property": "plasma frequency and Fermi velocity", "method": {"name": "r²SCAN", "program": "The DFT code and BoltzTraP2 26.3.1", "known_error": "In our tests on 28 metals, its plasma frequencies missed the measured ones by 13% in the median and were mostly too high, most of all in the magnets Fe and FeSn, at 1.7 and 2.6 times the measured."}, "notes": ["BoltzTraP2 interpolated the bands from 650 irreducible k-points. The sums over the Fermi surface are at 300 K, without spin–orbit coupling. The plasma frequency is Drude's, unscreened. All electrons are taken to have one mean free path λ, which isn't calculated. Correlations that make electrons heavier are left out.", "The remaining notes are on the crystal's structure and ground state.", "r²SCAN puts grey tin, the reference for Sn, about 0.1 eV per atom too far below white tin, the metal (against the real difference in Mehl et al., arXiv:2010.07168). So a metal's formation energy can be about 0.1 eV too high for each Sn atom, as our fit to measured intermetallics also finds, with a wide scatter. That changes its energy above the hull only where elemental Sn is a competing phase."], "structure": {"cell": {"a": 4.66, "b": 13.923, "c": 4.286}, "sites": [["Mg", "2a", 0, 0, 0], ["Mg", "4i", 0, 0.3327, 0], ["In", "2c", 0.5, 0, 0.5], ["Sn", "4j", 0, 0.1638, 0.5]], "relaxed_in": "r²SCAN", "starting_structure": "a calculated one from the Alexandria database"}, "values": {"plasma_frequency_eV": 8.64, "rms_fermi_velocity_1e5_m_per_s": 13.3, "resistivity_times_mean_free_path_1e-16_ohm_m2": 9.15, "lowest_plasma_frequency_eV": 7.66, "highest_plasma_frequency_eV": 9.21, "resistivity_times_mean_free_path_along_best_axis_1e-16_ohm_m2": 8.27, "resistivity_times_mean_free_path_along_worst_axis_1e-16_ohm_m2": 10.8}, "ground_state": {"method": "r²SCAN", "program": "dft", "energy_above_hull_meV_per_atom": 93, "magnetic_order": "none"}, "notes_on_the_results": {"notes": ["The plasma frequency is 9.21 eV along a, 8.96 along b and 7.66 along c, with a root mean square of 8.64. On their own k-mesh, these sums have 0.37 states per eV and atom at the Fermi level.", "The resistivity times λ is 8.27 × 10⁻¹⁶ Ω m² along a, 8.71 along b and 10.8 along c, with a harmonic mean of 9.15."]}, "run_times": {"this_property": ["r²SCAN single point with band energies (6 atoms, 336 k-points, bands at 100 k-points): 12 s on 4 vCPUs (AMD EPYC).", "r²SCAN single point with band energies, 4 runs (6 atoms, 336 k-points): from 6 s (bands at 261 k-points) to 13 s (bands at 650 k-points) on 16 vCPUs, summing to 38 s.", "BoltzTraP2, band interpolation and Boltzmann transport, 3 runs (6 atoms, 5 bands): from 12 s (100 irreducible k-points) to 14 s (650 irreducible k-points) on 4 vCPUs (AMD EPYC), summing to 39 s.", "Together these used 14 vCPU-minutes."]}}